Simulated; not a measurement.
{"formula": "K3TlMn2Br9", "space_group": "P-3m1", "property": "Bader charges", "method": {"name": "r²SCAN+U+rVV10 (U = 1.7 eV on Mn), with Bader's analysis of the density", "program": "our DFT code", "known_error": "In our tests on over 100 crystals, our DFT code's and VASP's mean charges of an element differed by 0.01 e in the median, and by about 0.3 e at most, in perchlorates, where our DFT code's match a calculation with all the electrons."}, "notes": ["Sites are numbered by element in the order of the structure's list, and are given only where an element's atoms differ by 0.05 e or more.", "A Bader charge is not an oxidation state: in a salt it's usually smaller, and in an alloy it also counts how the atoms share the space.", "Our own script averages the atoms' charges, and gives any maximum of the density on a bond between two like atoms of a non-metal or metalloid to those atoms.", "Electrons between the atoms, as in an electride, count as an atom's unless the density has a maximum there.", "The values leave out spin–orbit coupling.", "The remaining notes are on the crystal's structure and ground state.", "r²SCAN+U+rVV10 can choose the wrong magnetic order, or give one to a crystal that really has none."], "caution": "The crystal's structure or ground state is in some doubt; see the notes after the results.", "structure": {"cell": {"a": 7.61, "c": 9.682}, "sites": [["K", "1a", 0, 0, 0], ["K", "2d", "1/3", "2/3", 0.2912], ["Tl", "1b", 0, 0, 0.5], ["Mn", "2d", "1/3", "2/3", 0.8405], ["Br", "3e", 0.5, 0, 0], ["Br", "6i", 0.1711, 0.8289, 0.6886]], "relaxed_in": "r²SCAN+U+rVV10 (U = 1.7 eV on Mn)", "starting_structure": "a calculated one from the Alexandria database"}, "values": {"mean_charges_e": {"K": 0.9, "Tl": 0.87, "Mn": 1.36, "Br": -0.7}, "charges_of_unlike_sites_e": {"Br1": -0.75, "Br2": -0.67}, "mean_basin_volumes_Å3": {"K": 25.4, "Tl": 23.7, "Mn": 11.7, "Br": 39.5}}, "ground_state": {"method": "r²SCAN+U+rVV10", "program": "our DFT code", "energy_above_hull_meV_per_atom": 87, "magnetic_order": "antiferromagnetic"}, "notes_on_the_results": {"notes": ["The remaining notes are on the crystal's structure and ground state.", "The crystal's relaxation moved far from the starting structure.", "The ground state's Fermi level lies about 1.0 eV below a gap of about 2.4 eV, with 2 holes between them for every 30 atoms.", "The crystal comes out as a metal with its U, which suits insulators: a U favours moments, and an order of charges or orbitals that would open a gap can be missed."]}, "run_times": {"this_property": ["Our DFT code, r²SCAN+U+rVV10 single point with Bader charges (30 atoms, 144 k-points, spin-polarised): 2.4 min on 16 vCPUs (Intel Xeon)."]}}